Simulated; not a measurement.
{"formula": "Eu2Sn3O8", "space_group": "C2/m", "property": "electric field gradients and quadrupole couplings", "method": {"name": "r²SCAN", "program": "dft", "known_error": "In our tests on 74 crystals, none a known magnet or with a U, 83 quadrupole couplings lay typically 10% from the measured ones, but small ones can be far off, and in four salts with nearly degenerate d orbitals Fe's Mössbauer splittings were mostly 1.6 to 3 times too large."}, "notes": ["The gradients are for atoms at rest. Vzz is the tensor's principal value of largest size. A coupling is the size of eQVzz/h, for the isotope's tabulated quadrupole moment Q (Stone, IAEA, INDC(NDS)-0833, 2021). A site's number counts its element's sites in the structure's order.", "Spin–orbit coupling is left out, which can move the gradients at and beside Eu and Sn. In our tests it moved some heavy elements' by next to nothing, and Bi's in Bi₂Se₃ by over half.", "We haven't compared a gradient at Eu with measurement, so the known error doesn't cover it.", "The gradients are those of the magnetic state, whose order, uneven filling of the orbitals or slight distortion can give a site a gradient or an asymmetry that the structure's symmetry forbids. Where it makes a site's atoms differ, the largest is given. An NQR line leaves out the hyperfine field of that order, which would split it.", "The remaining notes are on the crystal's structure and ground state.", "r²SCAN can make the volume of a compound of divalent Eu 5% too small.", "r²SCAN can choose the wrong magnetic order in a metal."], "caution": "Some of these results are doubtful; see the notes after them.", "values": {"sites": {"Eu": {"Vzz_1e21_V_per_m2": -10.3, "asymmetry": 0.17, "isotope": "151Eu", "quadrupole_coupling_size_MHz": 225, "highest_NQR_line_MHz": 67.1}, "Sn1": {"Vzz_1e21_V_per_m2": -7.28, "asymmetry": 0.99}, "Sn2": {"Vzz_1e21_V_per_m2": 7.06, "asymmetry": 0.03}, "O1": {"Vzz_1e21_V_per_m2": -5.08, "asymmetry": 0.3, "Vzz_axis": "at 68° to its shortest bond (to Sn)", "isotope": "17O", "quadrupole_coupling_size_MHz": 3.14, "highest_NQR_line_MHz": 0.926}, "O2": {"Vzz_1e21_V_per_m2": 7.34, "asymmetry": 0.89, "Vzz_axis": "along b", "isotope": "17O", "quadrupole_coupling_size_MHz": 4.54, "highest_NQR_line_MHz": 1.22}, "O3": {"Vzz_1e21_V_per_m2": -6.55, "asymmetry": 0.79, "Vzz_axis": "at 82° to its shortest bond (to Sn)", "isotope": "17O", "quadrupole_coupling_size_MHz": 4.06, "highest_NQR_line_MHz": 1.11}}}, "structure": {"cell": {"a": 11.752, "b": 6.478, "c": 5.416, "beta": 110.73}, "sites": [["Eu", "4i", 0.2818, 0, 0.8411], ["Sn", "2a", 0, 0, 0], ["Sn", "4h", 0, 0.261, 0.5], ["O", "4i", 0.0974, 0, 0.4102], ["O", "4i", 0.3934, 0, 0.5456], ["O", "8j", 0.1053, 0.2176, 0.8958]], "relaxed_in": "r²SCAN", "starting_structure": "a guess, made by putting other elements into another crystal's structure, and relaxing or resizing it with learned potentials"}, "ground_state": {"method": "r²SCAN", "program": "dft", "energy_above_hull_meV_per_atom": 68, "magnetic_order": "antiferromagnetic", "kind_of_order_is_decided_in_this_method": false}, "notes_on_the_results": {"notes": ["By Löwdin's projections, O1's p orbital along the axis of Vzz holds 1.76 electrons, and the two across it 1.63 each on average; O2's p orbital along the axis of Vzz holds 1.56 electrons, and the two across it 1.74 each on average; O3's p orbital along the axis of Vzz holds 1.79 electrons, and the two across it 1.62 each on average. These counts move charge from anions to cations, so they compare only between sites with like neighbours, and to about 0.03 electron. In our tests an imbalance of under 0.2 electron followed the gradient poorly.", "At Eu, Sn1 and Sn2, a coarser mesh of k-points may change the gradient by up to a quarter, or by 0.04 × 10²¹ V/m² where it is small.", "Where the asymmetry is near 1, Vzz's sign and axis say little.", "The remaining notes are on the crystal's structure and ground state.", "The magnetic order is undecided, since the lowest states are too close to rank with confidence.", "r²SCAN puts europium's filled 4f states too high, which often closes a gap. In that functional the crystal's electrons nearly fill whole bands, so the real one may well be a semiconductor.", "Spin–orbit coupling takes the ground state's density of states at the Fermi level from 0.46 to 0.79 per eV per atom. So large a change may come from a sharp peak, and is then unreliable."]}, "run_times": {"this_property": ["r²SCAN single point with electric field gradients, 2 runs (26 atoms, spin-polarised): 53 s (160 k-points) and 73 s (256 k-points) on 16 vCPUs (Intel Xeon).", "r²SCAN single point (26 atoms, 256 k-points, spin-polarised): 2.0 min on 16 vCPUs (Intel Xeon).", "Together these used 65 vCPU-minutes."]}}